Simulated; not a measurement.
{"formula": "Zn3SeS2", "space_group": "Cc", "property": "large polarons", "method": {"name": "r²SCAN, by Fröhlich's model and Feynman's solution of it, from the band masses, the Born charges and the vibrations at Γ", "program": "dft", "known_error": "In our tests on six simple semiconductors and halides, the electrons' coupling lay within 20% of the value that follows from measurements in five (listed by Devreese, arXiv:cond-mat/0004497) and was half of it in CuCl (whose measured phonon we took from memory), and holes, edges of d or f bands and compounds of Pb, Bi or Po weren't tested."}, "notes": ["Spin–orbit coupling is left out. Where an edge is made of the levels of Se, other than s levels, it can change that carrier's mass severalfold, and the other values change with the mass.", "Masses are in electron masses, at the polar phonons' energy from each band edge, and α is the Fröhlich coupling. The model leaves out short-range forces, which can trap a carrier whatever its α.", "The remaining notes are on the crystal's structure and ground state.", "The gap in r²SCAN is typically 20 to 30% too narrow, by our tests."], "values": {"electron_frohlich_coupling": 0.479, "electron_polaron_binding_meV": 18, "electron_polaron_mass_m_e": 0.19, "hole_frohlich_coupling": 1.03, "hole_polaron_binding_meV": 40, "hole_polaron_mass_m_e": 0.86, "mean_longitudinal_polar_phonon_meV": 38}, "structure": {"cell": {"a": 6.712, "b": 11.63, "c": 6.71, "beta": 109.46}, "sites": [["Zn", "4a", 0, 0.0828, 0], ["Zn", "4a", 0.0152, 0.2437, 0.5009], ["Zn", "4a", 0.0183, 0.4102, 0.0132], ["Se", "4a", 0.386, 0.0848, 0.1288], ["S", "4a", 0.3857, 0.2524, 0.6301], ["S", "4a", 0.3865, 0.417, 0.1297]], "relaxed_in": "r²SCAN", "starting_structure": "a calculated one from the Alexandria database"}, "ground_state": {"method": "r²SCAN", "program": "dft", "energy_above_hull_meV_per_atom": 6, "magnetic_order": "none"}, "notes_on_the_results": {"notes": ["ε∞ is 5.76 and ε₀ is 8.89, and 1/ε∞ − 1/ε₀, as a mean over directions, is 0.0613. The longitudinal polar modes that screen most lie between 28 and 42 meV.", "Electrons, at Γ: the conductivity mass is 0.17, and α uses ⟨√m⟩² = 0.17. Summed over the polar modes, α is 0.48, and with a mean phonon of 38 meV the length √(ħ/2mω) is 24.1 Å. The polaron is bound by 18.5 meV, and its mass is 0.19.", "Holes, at Γ: the conductivity mass is 0.70, and α uses ⟨√m⟩² = 0.79, over 3 bands. Summed over the polar modes, α is 1.03, and with a mean phonon of 38 meV the length √(ħ/2mω) is 11.2 Å. The polaron is bound by 39.9 meV, and its mass is 0.86. With the band's anisotropy, the coupling adds to the polaron's mass, to first order, as α = 1.15 would in a round band. By direction and band, the masses run from about 0.15 to 2.7 or more, so one mass stands for them only roughly. The band is no ellipsoid, and by a rough estimate its warping could change the polaron's mass by a tenth to a fifth.", "Each band within 0.12 eV of an edge is calculated out to 0.4 Å⁻¹ from it, and interpolated smoothly between the calculated directions. The conductivity mass is from the carriers' mean squared speed in those bands, by Boltzmann's weights. Their kT is set to two fifths of the phonons' energy, so that a parabolic band's current would be carried at that energy.", "For the coupling and the range of masses, a band is taken as a parabola in each direction, which understates α and the polaron's mass where it flattens further out. Where it doesn't reach the phonons' energy, the parabola is fitted where it comes nearest to that, and is rough. In the coupling, a split-off band counts by its Boltzmann factor at 300 K, or is left out if it's over 0.04 eV away and flat in some direction. A polaron's mass is the conductivity mass times the factor that Feynman's whole solution gives for the ellipsoid that best fits its band."]}, "run_times": {"this_property": ["r²SCAN DFPT Γ-point phonons, permittivity and Born charges with their ground state (12 atoms, 4×4×4 k-mesh, further k-points of its own for the field's response): 79 s on 16 vCPUs (AMD EPYC).", "r²SCAN single point with band energies (12 atoms, 36 k-points, bands at 105 k-points): 14 s on 16 vCPUs (AMD EPYC).", "r²SCAN single point with band energies (12 atoms, 36 k-points, bands at 169 k-points): 76 s on 4 vCPUs (Intel Xeon).", "Together these used 30 vCPU-minutes."]}}